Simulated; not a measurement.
{"formula": "Y6MgSi2S14", "space_group": "P3", "property": "relaxed structure and formation energy", "method": {"name": "r²SCAN", "program": "dft", "known_error": "On compounds other than oxides and halides in our tests, it missed measured formation enthalpies by 0.06 eV per atom and volumes by 1.6% on average. Its competing phases and elements may have used any of our builds. Put on one zero, their energies agreed within 0.13 meV per atom in nine of ten, but about one magnetic run in fifty ended in another state."}, "notes": ["A learned potential took the relaxation's first steps, and DFT finished it. No distortion of lower symmetry was looked for, except any that an order of spins or orbitals brings, so the crystal may be unstable against one.", "The hull is built from a list of measured and predicted phases of these elements, in the same method. Most of those were relaxed by a learned potential and then loosely by DFT, which in a few left the potential's cell as it was.", "In our tests the cohesive energies of 22 transition metals missed by 0.4 eV per atom on average, and a compound carries its elements' errors in proportion.", "A label such as Y1 counts that element's sites, in the structure's order.", "Our list of phases has no other structure of this formula, so none was compared.", "The relaxed crystal is itself among the listed phases, one from the Materials Project.", "The gap in r²SCAN is typically 20 to 30% too narrow, by our tests."], "structure": {"cell": {"a": 9.882, "c": 5.663}, "sites": [["Y", "3d", 0.1291, 0.3574, 0], ["Y", "3d", 0.3589, 0.2297, 0.5063], ["Mg", "1a", 0, 0, 0.282], ["Si", "1b", "1/3", "2/3", 0.4109], ["Si", "1c", "2/3", "1/3", 0.9195], ["S", "1b", "1/3", "2/3", 0.7812], ["S", "1c", "2/3", "1/3", 0.2891], ["S", "3d", 0.0905, 0.2504, 0.5258], ["S", "3d", 0.107, 0.5846, 0.2632], ["S", "3d", 0.2502, 0.1575, 0.0425], ["S", "3d", 0.5222, 0.1073, 0.77]], "relaxed_in": "r²SCAN", "before_relaxation": {"source": "a calculated one from the Materials Project", "space_group": "P3", "cell": {"a": 9.956, "c": 5.62}, "sites": [["Y", "3d", 0.1227, 0.3565, 0], ["Y", "3d", 0.3569, 0.2338, 0.5033], ["Mg", "1a", 0, 0, 0.2641], ["Si", "1b", "1/3", "2/3", 0.4118], ["Si", "1c", "2/3", "1/3", 0.9163], ["S", "1b", "1/3", "2/3", 0.7874], ["S", "1c", "2/3", "1/3", 0.2908], ["S", "3d", 0.0849, 0.2502, 0.5084], ["S", "3d", 0.1087, 0.5889, 0.2615], ["S", "3d", 0.2508, 0.1631, 0.0253], ["S", "3d", 0.52, 0.1087, 0.7646]]}}, "values": {"formation_energy_eV_per_atom": -1.928, "energy_above_hull_meV_per_atom": 0, "cohesive_energy_eV_per_atom": 5.28, "band_gap_eV": 2.53, "gap_is_direct": false, "least_direct_gap_eV": 2.63, "density_g_per_cm3": 3.68, "volume_Å3_per_atom": 20.82, "magnetic_order": "none", "dimensions_of_bonding": 3, "is_polar": true, "nearest_neighbours_Å": {"Si–S": 2.09, "Mg–S": 2.55, "Y–S": 2.74}, "neighbours": {"Y1 and Y2": "8 S at 2.74 to 3.18 Å", "Mg": "6 S (3 at 2.55 and 3 at 2.57 Å) [MgS₆ octahedron, angles 85 to 94°]", "Si1 and Si2": "4 S at 2.09 to 2.13 Å [SiS₄ tetrahedron, angles 105 to 113°]", "S1, S2, S4 and S6": "1 Si at 2.09 to 2.13 Å and 3 Y at 2.79 to 2.99 Å", "S3": "1 Mg at 2.57 Å and 4 Y at 2.76 to 3.12 Å", "S5": "1 Mg at 2.55 Å and 4 Y (3 at 2.74 to 2.79 and 1 at 3.18 Å)"}, "shortest_distances_of_other_pairs_Å": {"Y–Mg": 3.36, "Y–Si": 3.56}, "lowest_mixture_of_other_formulas": [{"formula": "Y2S3", "space_group": "Ia-3", "share_of_atoms": 0.435, "formation_energy_eV_per_atom": -2.408, "structure_is_by_analogy": true}, {"formula": "Y4Si3S12", "space_group": "P2_1/c", "share_of_atoms": 0.413, "formation_energy_eV_per_atom": -1.633, "structure_is_by_analogy": true}, {"formula": "Mg2SiS4", "space_group": "Pnma", "share_of_atoms": 0.152, "formation_energy_eV_per_atom": -1.327, "structure_is_from": "the Materials Project"}], "energy_above_that_mixture_meV_per_atom": -4}, "measured": ["Measured on MgY6Si2S14 (hexagonal, P63): band gap 2.26 eV.", "Measured on MgY6Si2S14 (hexagonal, P63): density 3.745 g/cm³ (single crystal, calculated from X-ray cell)."], "notes_on_the_results": {"notes": ["Through its 8 S, each Y shares faces with 2 Y and 1 Mg, edges with 4 Y and 1 Si, and corners with 6 Y, 1 Mg and 2 Si. Through its 6 S, Mg shares faces with 6 Y, and corners with 6 Y. Through its 4 S, each Si shares edges with 3 Y, and corners with 6 Y.", "The formation energy is relative to hcp Y (ferromagnetic in r²SCAN, unlike the real metal; the moments lower that metal by about 40 meV per Y atom), hcp Mg, diamond Si and orthorhombic S₈.", "The Y₂S₃ in the mixture lies 9 meV per atom below a measured form, which is in space group P2_1/m (COD 4030479).", "No moments survive from a start with parallel spins.", "The band gap is indirect, from Γ to K. The least direct gap lies at K."]}, "run_times": {"relaxation_and_ground_state": ["The learned potential PET-MAD, first guess at the structure, which DFT may not use (23 atoms): 12 s on 4 vCPUs (AMD EPYC).", "r²SCAN single point, 2 runs (23 atoms): 22 s (24 k-points, spin-polarised) and 42 s (112 k-points) on 4 vCPUs (Intel Xeon 6975P-C).", "r²SCAN relaxation (23 atoms, 24 k-points, 6 steps): 18 s on 4 vCPUs (AMD EPYC 9R45).", "r²SCAN single point with band energies, 2 runs (23 atoms, 24 k-points): 24 s (bands at 18 k-points) and 54 s (bands at 31 k-points) on 4 vCPUs (Intel Xeon).", "Together these used 11 vCPU-minutes."]}}